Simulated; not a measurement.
{"title": "Diffusion of Os through ScAl, by Sc vacancies", "series": ["Guests in ScAl, on the Sc site", "Os in intermetallic compounds, on a host atom's site"], "method": "Plane-wave PAW DFT in our DFT code, in a neutral periodic cell of the ideal crystal, of fixed size, at 0 K, with no zero-point energy or spin–orbit coupling. The learned potential PET-OMat-S 1.0 proposed starting structures, and gives none of the values. r²SCAN relaxed them with quicker settings: a 2×2×2 k-mesh, a smearing of 0.2 eV, coarser grids, larger cores for a host's late metals, and plane waves that fade out around 390 eV. r²SCAN's energies are single points at those structures, on a 5×5×5 mesh (interpolated from a coarser one) with that cutoff at 570 eV and a search for lower electronic and magnetic states, and are extrapolated from a smearing of 0.1 eV to none. PBEsol, RPBE and optB86b-vdW gave single points on the coarse mesh, with spin only where r²SCAN has moments and with those structures stretched to each one's own lattice, and take r²SCAN's correction for the mesh.", "search": "The potential found 8 forms and tried 71 paths between them. r²SCAN then made 9 relaxations, screened the saddles that could matter by single points, and made 5 climbing-image elastic bands, from bent starts. No saddle's vibrations were calculated. The search allows one vacancy, within 6.1 Å of the guest, and at most one host atom on a wrong site, so it leaves out clusters of vacancies. This is diffusion through the perfect lattice, while in a real film grain boundaries are often much faster.", "definitions": "The migration barrier is the highest saddle of the lowest path found on which the guest can travel without end, over the defect's lowest form. The pair has to travel as a whole, so the vacancy must also get round the guest, or leave it and come back. A binding energy is positive where the two attract. The activation energies are the highest saddle over the lone guest on its site, with and without the cost of making the vacancy, and hold at low temperature while few guests are paired. But where a vacancy costs less than the binding energy, most guests on these sites are paired in equilibrium, so the one with equilibrium vacancies counts from the pair, and equals the migration barrier. Clusters aren't allowed for. A guest that prefers another sort of site has to pay that difference too. A removed host atom goes to a reservoir at either of two limits. Each is where the host meets that pure element (hexagonal close-packed Sc; face-centred cubic Al) or, if that comes first, where the other element's vacancies cost nothing. Each method has its own limits, which are named as in r²SCAN. These are outer bounds, which ignore antisites, the host's other compounds and any that the guest would form. A relaxation volume is by how much the defect would swell a free crystal, and directions are on the conventional cell's three axes.", "known_errors": "Against measurements, the main method's activation energies with equilibrium vacancies, taken at a pure element's chemical potential or midway between the two and not at these records' narrower limits, were 51% off on average (2.25 eV, and at worst 101% too high, for Mo in MoSi₂) for 10 cases in TiC, ZrC, NbC, NiAl, MoSi₂, TiSi₂, CoSi₂ and TiN, and 9 were too high. That misses our mark for the values. The other functionals erred alike. The cell's size and the search's limits explain a part. The rest, which wasn't tested, is probably that real samples are off stoichiometry, and diffuse by clusters of defects or along boundaries. So diffusion in a real film may be many decades faster. The barrier wasn't checked apart from the other terms. In tests, a final mesh 1.6 times as dense moved 9 barriers by 0.01 eV on average (0.4% of their size, and 0.03 eV at most), and 21 vacancies' formation energies by 0.03 eV on average (1.4% of their size, and 0.13 eV at most). Cells of twice the size moved 14 barriers by 0.09 eV on average (3.0% of their size, and 0.39 eV at most), and 12 vacancies' formation energies by 0.07 eV on average (2.3% of their size, and 0.29 eV at most). VASP in our DFT code's place moved 7 barriers by 0.01 eV on average (0.3% of their size, and 0.02 eV at most), and 4 vacancies' formation energies by 0.01 eV on average (0.3% of their size, and 0.02 eV at most). The search can miss a lower path or form. Of 53 routes that a test searched again, twice as hard and with other potentials, 4 ended with a saddle or a resting form over 0.1 eV lower, and 2 with one that much higher, by up to 23% of the barrier. Binding energies are less sure in proportion. The denser mesh moved 7 of them by 0.03 eV on average (9% of their size, and 0.06 eV at most), and the larger cells moved 10 by 0.04 eV (10%, and 0.14 eV at most).", "doubts": ["Some of these results are doubtful; see the notes after them."], "host": {"name": "ScAl", "structure": "CsCl type", "space_group": "Pm-3m (221)", "r²SCAN lattice constants, Å": [3.371, 3.371, 3.371], "r²SCAN bulk modulus, GPa": 81, "supercell": "108 sites, at least 14.3 Å from their images", "formation energy, eV per atom": {"r²SCAN": -0.49, "PBEsol": -0.47, "RPBE": -0.43, "optB86b-vdW": -0.48}, "r²SCAN mean Bader charges, e": {"Sc": 1.28, "Al": -1.28}, "r²SCAN chemical potentials, in eV from the pure elements'": {"Sc-rich": {"Sc": 0.0, "Al": -0.98}, "Al-rich": {"Sc": -0.98, "Al": 0.0}}}, "values": {"migration barrier, eV": {"r²SCAN": 1.87, "PBEsol": 1.84, "RPBE": 1.59, "optB86b-vdW": 1.81}, "vacancy's formation energy, eV": {"against pure Sc": {"r²SCAN": 1.25, "PBEsol": 1.28, "RPBE": 1.04, "optB86b-vdW": 1.15}, "Sc-rich": {"r²SCAN": 1.25, "PBEsol": 1.28, "RPBE": 1.04, "optB86b-vdW": 1.15}, "Al-rich": {"r²SCAN": 0.26, "PBEsol": 0.35, "RPBE": 0.17, "optB86b-vdW": 0.2}}, "activation energy with equilibrium vacancies, eV": {"Sc-rich": {"PBEsol": 2.44, "RPBE": 2.07, "optB86b-vdW": 2.29}, "Al-rich": {"r²SCAN": 1.87, "PBEsol": 1.84, "RPBE": 1.59, "optB86b-vdW": 1.81}}, "r²SCAN binding energy of a pair 4.77 Å apart, partly with the quicker settings, eV": -0.06, "the path's highest hop that moves the guest": {"in which": "the guest moves 2.71 Å and an atom of Al moves 2.39 Å", "its top over the lowest pair, eV": {"r²SCAN": 1.87, "PBEsol": 1.84, "RPBE": 1.59, "optB86b-vdW": 1.81}}, "directions": "That barrier is for travel in all three dimensions."}, "rates": {"about": "Each is log₁₀ of a rate in s⁻¹, as ν exp(−E/kT) with that functional's energy. ν is 2.4 THz, the frequency in a sine-shaped well of the limiting hop's r²SCAN height, length and mass. That leaves out the entropy and the number of equivalent hops, which can add two or more decades, and an error of 0.1 eV is 0.75 decades at 400 °C.", "one pair's passages over the highest saddle": {"100 °C": {"r²SCAN": -12.9, "PBEsol": -12.5, "RPBE": -9.1, "optB86b-vdW": -12.0}, "400 °C": {"r²SCAN": -1.7, "PBEsol": -1.4, "RPBE": 0.5, "optB86b-vdW": -1.2}, "800 °C": {"r²SCAN": 3.6, "PBEsol": 3.7, "RPBE": 4.9, "optB86b-vdW": 3.9}}}, "the lowest form, in r²SCAN": {"form": "The guest is on a site of Al, 0.1 Å from its centre. Empty or shared site: Sc (2.8 Å from the guest). An atom of Al (2.7 Å from the guest) stands on a site of Sc.", "guest's nearest atoms' distances, Å": {"Al": [2.73, 2.9, 2.9, 2.92, 3.41, 3.45, 3.45], "Sc": [2.82, 2.82, 2.85, 2.89, 2.91, 2.91]}, "guest's Bader charge, e": -2.94, "guest's Bader volume, Å³": 33.0, "guest's moment, μB": 0.0, "relaxation volume, Å³": -24.5, "atoms around the guest (x y z from it, Å)": "Al -1.52 -1.52 1.67; Sc 1.60 -1.65 1.64; Sc -1.65 1.60 1.64; Sc 1.65 1.65 -1.64; Sc 1.65 1.66 1.70; Al -2.87 -0.28 -0.27; Al -0.28 -2.87 -0.27; Sc 1.84 -1.59 -1.59; Sc -1.59 1.84 -1.59; Al -0.27 -0.27 -2.90; Al -0.03 -0.03 3.41; Al 3.45 0.08 0.09; Al 0.08 3.45 0.09"}, "the highest saddle, in r²SCAN": {"on a hop in which": "the guest moves 2.71 Å and an atom of Al moves 2.39 Å", "guest's nearest atoms' distances, Å": {"Al": [2.58, 2.58, 2.59, 2.61, 2.89, 3.28, 3.28], "Sc": [2.83, 2.83, 3.17, 3.17]}, "guest's Bader charge, e": -3.81, "guest's Bader volume, Å³": 36.6, "guest's moment, μB": 0.0, "relaxation volume, Å³": -16.9, "atoms around the guest (x y z from it, Å)": "Al 2.47 0.59 0.44; Al -0.59 -2.47 0.44; Al 0.85 -0.85 2.29; Al -0.51 0.51 -2.51; Sc 0.86 2.51 -0.97; Sc -2.52 -0.86 -0.97; Al 2.04 -2.04 0.15; Sc 0.80 2.19 2.14; Sc -2.20 -0.80 2.14; Al -0.41 -2.25 -2.34; Al 2.25 0.41 -2.35; Sc -2.32 2.32 -0.98"}, "path": {"about": "Energies here are r²SCAN's with the quicker settings, over form A, which is the lowest with the final ones. These hops can be repeated without end, and each round advances the guest by 2.38 Å along [1 1 0] on average.", "forms": {"A": {"energy, eV": 0.0, "form": "The guest is on a site of Al, 0.1 Å from its centre. Empty or shared site: Sc (2.8 Å from the guest). An atom of Al (2.7 Å from the guest) stands on a site of Sc."}, "B": {"energy, eV": 0.44, "form": "The guest is on a site of Sc, 0.16 Å from its centre. Empty site: Sc (3.2 Å from the guest)."}, "C": {"energy, eV": 0.3, "form": "The guest is on a site of Al, 0.09 Å from its centre. Empty or shared site: Sc (2.8 Å from the guest). An atom of Al (2.6 Å from the guest) stands on a site of Sc."}}, "hops": [{"from": "A", "to": "B", "in which": "the guest moves 2.71 Å and an atom of Al moves 2.39 Å", "top, eV": 1.79}, {"from": "B", "to": "A", "in which": "the guest moves 2.71 Å and an atom of Al moves 2.39 Å", "top, eV": 1.79}, {"from": "A", "to": "C", "in which": "an atom of Sc moves 3.55 Å", "top, eV": 1.02}, {"from": "C", "to": "C", "in which": "an atom of Al moves 2.01 Å and an atom of Al moves 2.01 Å", "top, eV": 0.5}, {"from": "C", "to": "A", "in which": "an atom of Sc moves 3.55 Å", "top, eV": 1.02}]}, "notes_on_the_results": {"doubts": ["The host's atoms are arranged otherwise in the lowest pair than round the lone vacancy. The other methods take r²SCAN's choice for each, which may itself make their binding energies differ."]}, "run_times": ["r²SCAN relaxation of the perfect supercell, in our DFT code (108 atoms): 83 s on 16 vCPUs (AMD EPYC).", "r²SCAN single points at the full cutoff, on the fine mesh with a search for lower electronic states, and on the coarse mesh, in our DFT code, 7 runs (107 to 108 atoms): 34 to 49 s each on one H100.", "single points in PBEsol, RPBE, optB86b-vdW, in our DFT code, 4 runs (107 to 108 atoms): 10 to 29 s each on one H100.", "relaxations of a reference crystal or molecule in each functional, in our DFT code, 8 runs (1 to 2 atoms): 6 to 34 s each on 8 vCPUs (AMD EPYC, AMD EPYC 9755).", "a search for forms and paths with the learned potential PET-OMat-S 1.0, which only proposes structures (107 atoms): 462 s on 8 vCPUs (Intel Xeon).", "a stretch of the search for the lowest path, which is many r²SCAN relaxations and elastic bands, in our DFT code (107 atoms): 132 s on one H100.", "a search for single sites' forms with the learned potential PET-OMat-S 1.0, which only proposes structures, 2 runs (107 to 108 atoms): 49 to 115 s each on 4 vCPUs (AMD EPYC, Intel Xeon).", "r²SCAN relaxations of one site, in our DFT code, 2 runs (107 to 108 atoms): 159 to 370 s each on 8 vCPUs (AMD EPYC, AMD EPYC 9755)."]}